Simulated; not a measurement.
{"formula": "CrMnPtGa", "space_group": "F-43m", "property": "plasma frequency and Fermi velocity", "method": {"name": "r²SCAN", "program": "The DFT code and BoltzTraP2 26.3.1", "known_error": "In our tests on 28 metals, its plasma frequencies missed the measured ones by 13% in the median and were mostly too high, most of all in the magnets Fe and FeSn, at 1.7 and 2.6 times the measured."}, "notes": ["BoltzTraP2 interpolated the bands from 120 irreducible k-points. The sums over the Fermi surface are at 300 K, without spin–orbit coupling. The plasma frequency is Drude's, unscreened. All electrons are taken to have one mean free path λ, which isn't calculated. Correlations that make electrons heavier are left out.", "These are the figures of the magnetic order that is given, and can change much with that order.", "The remaining notes are on the crystal's structure and ground state.", "r²SCAN puts the magnetic metals Cr, Fe and Co too low in energy beside many of their compounds, so one that has been made can seem unstable, most of all where that element is among its competing phases.", "r²SCAN can give a metal moments that are too large, or that the real one lacks, and can choose the wrong order."], "structure": {"cell": {"a": 6.132}, "sites": [["Cr", "4a", 0, 0, 0], ["Mn", "4c", 0.25, 0.25, 0.25], ["Pt", "4b", 0.5, 0.5, 0.5], ["Ga", "4d", 0.75, 0.75, 0.75]], "relaxed_in": "r²SCAN", "starting_structure": "a calculated one from the Alexandria database"}, "values": {"plasma_frequency_eV": 5.01, "rms_fermi_velocity_1e5_m_per_s": 4.22, "resistivity_times_mean_free_path_1e-16_ohm_m2": 9.95, "spin_polarisation_of_current_percent": 22}, "ground_state": {"method": "r²SCAN", "program": "dft", "energy_above_hull_meV_per_atom": 45, "magnetic_order": "ferrimagnetic"}, "notes_on_the_results": {"notes": ["The mean plasma frequency is 3.91 eV for the majority spin and 3.13 eV for the minority spin, which add in squares. In these sums the two spins have 0.17 and 0.61 states per eV and atom, with root-mean-square velocities of 7.04 and 2.98 × 10⁵ m/s. With one relaxation time, the current's spin polarisation is 22%, in favour of the majority spin."]}, "run_times": {"this_property": ["r²SCAN single point with band energies, 3 runs (4 atoms, 15×15×15 k-mesh, spin-polarised): from 17 s (bands at 56 k-points) to 38 s (bands at 320 k-points) on 4 vCPUs (AMD EPYC), summing to 75 s.", "BoltzTraP2, band interpolation and Boltzmann transport, 2 runs (4 atoms, 6 bands): 16 s (56 irreducible k-points) and 18 s (120 irreducible k-points) on 4 vCPUs (AMD EPYC).", "Together these used 7.3 vCPU-minutes."]}}